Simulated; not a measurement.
{"formula": "HgCd3Te4", "space_group": "P-4m2", "property": "self-trapping of a carrier as a small polaron", "of": {"carrier": "hole"}, "method": {"name": "r²SCAN+rVV10 supercell at one k-point, searched from several distortions in PBEsol, with the carrier's self-interaction avoided by taking its energy from an orbital of the distorted, neutral cell and its forces from a run with a twentieth of it", "program": "VASP 6.6.1, with our DFT code for the permittivities", "known_error": "In 34 cases in oxides and halides, of which only three were free holes, it agreed with measurement on whether a carrier traps itself."}, "notes": ["A starting distortion around a single atom was calculated for Te, and for no other element.", "Only a few of the crystal's bonds and sites were distorted, so a trap elsewhere isn't ruled out.", "The values leave out spin–orbit coupling.", "The remaining notes are on the crystal's structure and ground state.", "The ground state's two gaps alone don't show whether spin–orbit coupling has inverted the bands.", "Without spin–orbit coupling, a narrow gap in r²SCAN+rVV10 of a compound of Sb, Te, Hg or Tl can be too wide as well as too narrow.", "With spin–orbit coupling a gap in r²SCAN+rVV10 is usually too narrow, unless the bands are inverted, so it needn't be nearer the real one than the gap without."], "structure": {"cell": {"a": 4.611, "c": 13.03}, "sites": [["Hg", "1a", 0, 0, 0], ["Cd", "1d", 0, 0, 0.5], ["Cd", "2f", 0.5, 0.5, 0.2501], ["Te", "2g", 0, 0.5, 0.1256], ["Te", "2g", 0, 0.5, 0.625]], "relaxed_in": "r²SCAN+rVV10", "starting_structure": "a calculated one from the Alexandria database"}, "values": {"trapping_energy_eV": 0.0}, "ground_state": {"method": "r²SCAN+rVV10", "program": "our DFT code", "energy_above_hull_meV_per_atom": 3, "magnetic_order": "none"}, "notes_on_the_results": {"notes": ["The supercell has 48 atoms, and its images lie 10.3 Å apart. In that cell, at one mean-value k-point, away from Γ, VASP relaxed four starting distortions with PBEsol, in which none bound the hole, and then the likeliest of them with r²SCAN+rVV10. In r²SCAN+rVV10, at that k-point, the undistorted cell's highest filled orbital is 78% on Te, 11% on Cd and 10% on Hg, counting only what lies within spheres about the atoms.", "No self-trapped hole was found. From the likeliest starting structure it spread too far to count as localised in both functionals, even when the forces that it exerts on the atoms were artificially increased. So the trapping energy is given as 0. A large polaron, wider than the cell, isn't ruled out."]}, "run_times": {"this_property": ["Our DFT code, r²SCAN single point, 2 runs (8 atoms): 8 s (32 k-points) and 12 s (128 k-points) on 4 vCPUs (AMD EPYC).", "Our DFT code, r²SCAN single point with band energies, 2 runs (8 atoms, 100 k-points): 11 s (bands at 3 k-points) and 29 s (bands at 63 k-points) on 4 vCPUs (AMD EPYC).", "Our DFT code, r²SCAN DFPT Γ-point phonons, permittivity and Born charges with their ground state (8 atoms, 128 k-points, further k-points of its own for the field's response): 83 s on 16 vCPUs (AMD EPYC)."]}}